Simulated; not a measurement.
{"material": "amorphous SiO₂/largely crystalline HfO₂ with an oxide layer of 75% Ba and 25% Yb", "family": "dipole layers between amorphous silica and largely crystalline hafnia", "design": {"dopant": "Yb", "codopant": "Ba", "share": 75}, "added_cations_1e14_per_cm2": {"Ba": 5.44, "Yb": 1.81}, "method": "Learned potentials made this structure. NEP89 quenched the two films, and PET-MAD relaxed them, and then, with every mass set to 25 u, melted the middle of the stack at 5000 K, held it at 3200 K for 4.5 ps, cooled it to 1400 K in 9 ps and then to 100 K, and relaxed it. r²SCAN in VASP at 420 eV (PAW, Γ point, dipole correction) then relaxed it for up to 12 steps, towards 0.12 eV/Å. Atoms tagged 0 stayed where the potentials put them, and those tagged 2 moved as one body. A threshold shift is the vacuum step of a blank, which is the same stack with a layer of HfO₂, less this stack's. The learned potential is poor for open 4f shells, so it melted Lu in place of Yb, and only the DFT relaxation tells the two apart. There Yb is trivalent, with its 4f electrons held in the core, so their levels are left out of the gap. Our DFT code has no PAW file of Eu, Gd or Yb with 4f in the core, so VASP calculated these cells. The undoped ones are our DFT code's.", "check_against_measurements": "This method missed its check: for six elements, differences between mean shifts were 0.32 V off, where 0.25 was allowed and predicting no change gives 0.44. That supports a large change's direction, and not its size. The other quantities are unchecked. No measured shift was compared for Ba. No measured shift was compared for Yb.", "limits": "There is no silicon channel, gate metal or fixed charge, and the layer was put at the interface by hand. The potentials have no explicit long-range electrostatics. PET-MAD's energies favour large dipoles more than r²SCAN's do, so it probably exaggerates differences between layers. The slab's free faces can set its gap. The melt's height is fixed by an assumed volume for each oxide, which the added thickness mostly repeats.", "note": "This is one small glass. Its step scatters from glass to glass by 0.6 to 1.2 V, depending on the layer, so only the mean of many is a prediction. A state's shares are of its weight inside VASP's PAW spheres, and another division would give other shares.", "zero_of_the_shifts": "The blank only adds HfO₂ to HfO₂, which should shift nothing, yet its vacuum step lies 0.26 ± 0.05 V from that of the stack with no layer, for an unknown cause. So the zero of these shifts is unsure by about that much, and those from the blank were mostly more negative than the measured ones.", "threshold_shift_of_all_cells_V": {"mean": -1.179, "standard_error": 0.086, "cells": 127, "mean_from_the_stack_with_no_layer": -0.911}, "r2SCAN": {"vacuum_step_hafnia_less_silica_eV": 0.484, "slab_gap_eV": 3.462, "highest_filled_state_shares": {"Si": 0.0, "O": 0.9, "Hf": 0.08, "Ba": 0.01, "Yb": 0.01}, "lowest_empty_state_shares": {"Si": 0.34, "O": 0.57, "Hf": 0.02, "Ba": 0.03, "Yb": 0.05}, "threshold_shift_V": -1.957, "largest_force_left_eV_per_angstrom": 0.564, "dopants": {"Ba": {"effective_coordination_number": 5.19, "oxygen_bond_angstrom": 2.655, "share_of_its_oxygens_on_Si": 0.46, "share_of_its_oxygens_on_Hf": 0.57}, "Yb": {"effective_coordination_number": 4.87, "oxygen_bond_angstrom": 2.129, "share_of_its_oxygens_on_Si": 0.2, "share_of_its_oxygens_on_Hf": 0.9}}, "Si_O_Si_bridges": 44, "oxygens_on_one_Si": 8, "O_O_bonds": 0}, "structure_from_the_learned_potentials": {"cell_angstrom": [10.5, 10.5, 30.0], "elements": "Si Si O O O O O Si O O Si O O O Si O O O Si O O Si Si O O O O Si O O O O Si O Si O Si O Si O O O O O Si O Si Si Si O O Si Si O O O O O O Si O O O O O Si O Si Si O Si O O O O Hf O Hf Hf Hf O O O O O O Hf Hf Hf O O O Hf Hf Hf O O O O O Hf O O O O Hf Hf O O Hf O Hf O O O Hf Hf O O O Hf Hf O O Hf O Hf Hf O Hf O Hf O O O O O O O O O O O O Ba O Yb O O O Ba Yb Ba O O Ba O O Ba Ba O", "tags": "00011101010000001100100100011011000111101101111110000000010110110001011022212212211211211212211211212222111122221212121212111122212211111111222211111111111111111", "positions_angstrom": [[7.484, 8.54, 6.434], [7.099, 0.85, 6.423], [1.597, 6.34, 6.092], [4.784, 4.446, 12.887], [7.992, 6.051, 11.871], [8.015, 0.722, 12.113], [4.735, 9.194, 9.101], [2.079, 8.842, 11.969], [6.748, 2.186, 5.557], [0.549, 9.079, 12.238], [2.865, 2.581, 6.559], [6.34, 3.605, 7.667], [8.898, 7.745, 6.481], [1.711, 3.65, 6.123], [1.023, 4.974, 6.734], [5.766, 0.5, 7.323], [2.547, 7.332, 12.584], [1.3, 5.382, 15.85], [5.43, 6.338, 6.198], [4.28, 2.982, 5.919], [8.189, 3.363, 11.748], [6.027, 9.98, 8.573], [9.657, 0.68, 8.253], [10.271, 1.763, 11.801], [5.428, 6.012, 7.813], [2.886, 7.628, 8.049], [1.308, 4.886, 8.336], [3.568, 3.738, 12.175], [1.066, 6.15, 10.804], [9.919, 5.189, 6.542], [6.727, 0.078, 9.92], [2.251, 4.613, 12.662], [6.574, 5.019, 8.45], [10.076, 2.051, 9.048], [5.82, 3.424, 6.126], [1.741, 1.522, 10.267], [8.825, 2.071, 12.484], [3.426, 2.173, 12.709], [1.524, 6.036, 12.399], [6.456, 7.503, 5.768], [4.11, 1.132, 10.374], [9.525, 4.869, 9.997], [7.07, 8.876, 7.982], [0.281, 6.088, 13.414], [8.146, 4.773, 10.956], [6.766, 4.715, 10.01], [0.032, 6.071, 15.086], [3.961, 0.807, 11.998], [6.758, 10.383, 11.562], [3.097, 2.569, 8.159], [2.08, 8.963, 5.963], [1.762, 10.338, 6.793], [2.645, 7.499, 6.444], [8.332, 1.097, 7.443], [2.472, 10.2, 8.237], [7.482, 9.965, 5.623], [10.321, 6.966, 8.493], [2.462, 8.698, 10.382], [4.007, 6.961, 5.755], [0.357, 5.628, 9.446], [5.48, 0.452, 12.383], [2.395, 1.121, 6.039], [9.979, 10.352, 9.682], [3.42, 3.632, 10.535], [0.201, 0.15, 7.123], [9.241, 6.435, 7.371], [7.943, 5.784, 8.063], [0.174, 1.293, 10.343], [3.154, 8.936, 8.971], [7.046, 8.874, 11.99], [3.09, 2.245, 9.738], [5.884, 4.93, 5.47], [5.636, 4.236, 22.513], [5.638, 7.736, 22.507], [8.164, 0.743, 22.707], [5.561, 7.553, 20.385], [8.161, 7.741, 22.704], [4.379, 0.736, 24.09], [8.162, 2.4, 19.203], [9.629, 4.239, 24.102], [2.909, 7.733, 22.698], [1.908, 2.781, 16.577], [1.708, 2.583, 20.898], [0.389, 0.749, 22.509], [4.458, 5.825, 20.136], [6.732, 9.318, 20.666], [4.381, 4.234, 24.096], [5.701, 0.705, 16.839], [0.371, 7.662, 20.38], [5.669, 2.488, 24.47], [9.205, 8.145, 19.291], [0.385, 4.236, 22.519], [9.63, 7.739, 24.091], [5.688, 4.137, 20.347], [0.426, 4.298, 20.275], [3.23, 2.482, 24.525], [7.198, 9.513, 16.959], [6.812, 2.501, 20.854], [0.421, 9.491, 24.453], [9.981, 5.016, 18.501], [1.798, 9.487, 22.986], [0.387, 7.735, 22.509], [2.913, 0.739, 22.7], [3.231, 9.484, 24.511], [0.489, 2.647, 18.74], [7.811, 9.539, 18.941], [0.242, 3.896, 17.054], [4.663, 9.488, 16.258], [8.48, 5.994, 24.524], [9.633, 0.74, 24.094], [5.64, 0.746, 22.511], [1.794, 2.486, 22.999], [9.193, 0.459, 19.363], [5.669, 9.487, 24.458], [6.672, 7.524, 18.607], [7.046, 5.989, 22.996], [0.446, 1.001, 20.326], [8.161, 4.24, 22.716], [2.079, 4.581, 18.568], [3.231, 5.989, 24.522], [2.579, 2.49, 18.495], [7.048, 9.491, 22.994], [6.874, 5.97, 20.884], [1.736, 6.048, 20.794], [5.616, 7.842, 16.807], [4.076, 6.544, 17.142], [4.378, 7.734, 24.086], [1.793, 5.984, 22.998], [8.482, 9.49, 24.522], [2.961, 6.385, 18.888], [0.42, 5.991, 24.47], [7.045, 2.49, 23.001], [1.451, 7.651, 18.668], [3.997, 1.308, 17.528], [6.716, 0.936, 18.598], [1.105, 9.53, 20.902], [4.25, 3.048, 19.574], [6.44, 7.22, 15.188], [4.08, 8.335, 19.371], [1.98, 0.623, 19.062], [8.482, 2.489, 24.53], [5.669, 5.988, 24.462], [0.421, 2.486, 24.473], [2.91, 4.235, 22.713], [4.514, 0.498, 20.288], [6.164, 2.203, 15.691], [8.299, 6.067, 19.226], [9.497, 2.791, 20.638], [8.915, 2.751, 17.174], [9.707, 5.953, 20.768], [3.639, 4.29, 15.543], [7.949, 3.301, 15.469], [2.186, 9.535, 17.083], [10.177, 7.567, 15.502], [9.409, 4.912, 15.511], [9.232, 8.115, 10.854], [8.926, 2.195, 14.056], [3.075, 10.035, 12.498], [8.472, 9.037, 14.667], [5.648, 6.839, 12.758], [7.115, 4.18, 18.872]]}, "structure_after_r2SCAN": {"cell_angstrom": [10.5, 10.5, 30.0], "elements": "Si Si O O O O O Si O O Si O O O Si O O O Si O O Si Si O O O O Si O O O O Si O Si O Si O Si O O O O O Si O Si Si Si O O Si Si O O O O O O Si O O O O O Si O Si Si O Si O O O O Hf O Hf Hf Hf O O O O O O Hf Hf Hf O O O Hf Hf Hf O O O O O Hf O O O O Hf Hf O O Hf O Hf O O O Hf Hf O O O Hf Hf O O Hf O Hf Hf O Hf O Hf O O O O O O O O O O O O Ba O Yb O O O Ba Yb Ba O O Ba O O Ba Ba O", "tags": "00011101010000001100100100011011000111101101111110000000010110110001011022212212211211211212211211212222111122221212121212111122212211111111222211111111111111111", "positions_angstrom": [[7.484, 8.54, 6.434], [7.099, 0.85, 6.423], [1.597, 6.34, 6.092], [4.761, 4.743, 12.713], [7.868, 6.192, 11.858], [8.213, 0.839, 11.842], [4.735, 9.194, 9.101], [2.276, 9.051, 11.971], [6.748, 2.186, 5.557], [0.826, 9.573, 12.212], [2.865, 2.581, 6.559], [6.34, 3.605, 7.667], [8.898, 7.745, 6.481], [1.711, 3.65, 6.123], [1.023, 4.974, 6.734], [5.766, 0.5, 7.323], [2.58, 7.49, 12.603], [0.829, 6.343, 15.552], [5.43, 6.338, 6.198], [4.28, 2.982, 5.919], [8.242, 3.546, 11.89], [6.027, 9.98, 8.573], [9.657, 0.68, 8.253], [10.379, 1.973, 11.756], [5.428, 6.012, 7.813], [2.886, 7.628, 8.049], [1.308, 4.886, 8.336], [3.548, 3.895, 12.166], [1.305, 6.241, 10.646], [9.919, 5.189, 6.542], [6.72, 0.224, 9.82], [2.222, 4.77, 12.705], [6.574, 5.019, 8.45], [10.076, 2.051, 9.048], [5.82, 3.424, 6.126], [1.784, 1.463, 10.212], [8.92, 2.177, 12.425], [3.514, 2.322, 12.72], [1.598, 6.195, 12.254], [6.456, 7.503, 5.768], [4.202, 1.293, 10.374], [9.578, 5.005, 10.118], [7.07, 8.876, 7.982], [0.173, 6.388, 12.95], [8.137, 4.902, 10.989], [6.811, 4.69, 9.999], [-0.399, 6.676, 14.523], [4.156, 1.011, 12.003], [6.848, 10.588, 11.434], [3.097, 2.569, 8.159], [2.08, 8.963, 5.963], [1.762, 10.338, 6.793], [2.645, 7.499, 6.444], [8.332, 1.097, 7.443], [2.472, 10.2, 8.237], [7.482, 9.965, 5.623], [10.321, 6.966, 8.493], [2.55, 8.718, 10.404], [4.007, 6.961, 5.755], [0.397, 5.694, 9.44], [5.728, 0.84, 12.344], [2.395, 1.121, 6.039], [9.99, 10.349, 9.689], [3.272, 3.714, 10.541], [0.201, 0.15, 7.123], [9.241, 6.435, 7.371], [7.943, 5.784, 8.063], [0.214, 1.281, 10.349], [3.154, 8.936, 8.971], [7.003, 9.084, 11.912], [3.082, 2.3, 9.746], [5.884, 4.93, 5.47], [5.337, 5.512, 22.204], [5.339, 9.013, 22.198], [7.864, 2.019, 22.398], [5.266, 8.773, 20.084], [7.862, 9.017, 22.395], [4.08, 2.012, 23.782], [7.806, 3.6, 18.935], [9.33, 5.515, 23.793], [2.61, 9.009, 22.388], [1.599, 3.868, 16.383], [1.379, 3.863, 20.597], [0.09, 2.025, 22.2], [4.126, 7.096, 19.897], [6.428, 10.538, 20.381], [4.082, 5.51, 23.787], [5.345, 1.789, 16.606], [0.05, 8.911, 20.077], [5.37, 3.764, 24.161], [8.914, 9.353, 18.923], [0.086, 5.513, 22.21], [9.33, 9.016, 23.782], [5.386, 5.406, 20.077], [0.072, 5.507, 19.988], [2.931, 3.758, 24.216], [6.774, 10.651, 16.777], [6.474, 3.75, 20.564], [0.122, 10.767, 24.144], [9.543, 6.037, 18.134], [1.499, 10.763, 22.677], [0.088, 9.011, 22.2], [2.614, 2.016, 22.391], [2.932, 10.76, 24.202], [0.161, 3.744, 18.471], [7.506, 10.749, 18.693], [-0.16, 4.848, 16.781], [4.281, 10.635, 16.009], [8.181, 7.271, 24.215], [9.334, 2.017, 23.785], [5.341, 2.023, 22.202], [1.495, 3.763, 22.69], [8.86, 1.664, 19.157], [5.37, 10.764, 24.149], [6.369, 8.671, 18.345], [6.746, 7.265, 22.687], [0.117, 2.229, 20.068], [7.862, 5.516, 22.407], [1.68, 5.758, 18.361], [2.932, 7.266, 24.213], [2.271, 3.706, 18.324], [6.749, 10.767, 22.685], [6.57, 7.234, 20.577], [1.418, 7.314, 20.512], [5.099, 8.954, 16.727], [3.648, 7.558, 16.914], [4.079, 9.01, 23.777], [1.494, 7.26, 22.689], [8.183, 10.766, 24.213], [2.581, 7.518, 18.666], [0.121, 7.267, 24.161], [6.746, 3.767, 22.692], [1.159, 8.865, 18.398], [3.722, 2.562, 17.318], [6.407, 2.128, 18.328], [0.749, 10.768, 20.598], [3.938, 4.344, 19.318], [5.929, 8.197, 15.149], [3.925, 9.542, 18.808], [1.761, 1.859, 18.923], [8.183, 3.765, 24.221], [5.37, 7.264, 24.154], [0.122, 3.762, 24.164], [2.611, 5.512, 22.404], [4.29, 1.778, 20.014], [5.888, 3.101, 15.286], [7.982, 7.25, 18.891], [9.165, 4.024, 20.343], [8.565, 3.657, 16.89], [9.415, 7.186, 20.393], [3.36, 5.344, 15.435], [7.819, 3.735, 14.983], [1.91, 10.856, 16.94], [9.428, 8.118, 14.495], [9.106, 5.421, 14.93], [9.389, 8.234, 11.34], [8.827, 2.149, 14.018], [3.472, 10.086, 12.409], [7.82, 9.931, 14.572], [5.621, 7.154, 12.788], [6.782, 5.382, 18.594]]}, "run_times": ["melt and quench of 2 cells with the learned potential PET-MAD, 64 runs (161 atoms): 2,278 to 5,481 s each on 4 vCPUs (AMD EPYC, Intel Xeon).", "r²SCAN relaxation in VASP, 127 runs (161 atoms): 1,347 to 9,140 s each on 16 vCPUs (AMD EPYC, Intel Xeon).", "HSE06 single point in VASP, 4 runs (161 atoms): 1,898 to 2,344 s each on 16 vCPUs (AMD EPYC)."]}